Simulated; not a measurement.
{"formula": "W3Te2Se4", "space_group": "P3m1", "property": "Bader charges", "method": {"name": "r²SCAN+rVV10, with Bader's analysis of the density", "program": "our DFT code", "known_error": "In our tests on over 100 crystals, our DFT code's and VASP's mean charges of an element differed by 0.01 e in the median, and by about 0.3 e at most, in perchlorates, where our DFT code's match a calculation with all the electrons."}, "notes": ["Sites are numbered by element in the order of the structure's list, and are given only where an element's atoms differ by 0.05 e or more.", "A Bader charge is not an oxidation state: in a salt it's usually smaller, and in an alloy it also counts how the atoms share the space.", "Our own script averages the atoms' charges, and gives any maximum of the density on a bond between two like atoms of a non-metal or metalloid to those atoms.", "The values leave out spin–orbit coupling.", "The remaining notes are on the crystal's structure and ground state.", "Without spin–orbit coupling, a narrow gap in r²SCAN+rVV10 of a compound of Sb, Te, Hg or Tl can be too wide as well as too narrow.", "With spin–orbit coupling a gap in r²SCAN+rVV10 is usually too narrow, so it needn't be nearer the real one than the gap without."], "structure": {"cell": {"a": 3.373, "c": 20.928}, "sites": [["W", "1a", 0, 0, 0], ["W", "1a", 0, 0, 0.3598], ["W", "1b", "1/3", "2/3", 0.6708], ["Te", "1b", "1/3", "2/3", 0.0892], ["Te", "1b", "1/3", "2/3", 0.9108], ["Se", "1a", 0, 0, 0.5925], ["Se", "1a", 0, 0, 0.7492], ["Se", "1b", "1/3", "2/3", 0.2814], ["Se", "1b", "1/3", "2/3", 0.4381]], "relaxed_in": "r²SCAN+rVV10", "starting_structure": "a calculated one from the Alexandria database"}, "values": {"mean_charges_e": {"W": 1.02, "Te": -0.33, "Se": -0.6}, "charges_of_unlike_sites_e": {"W1": 0.67, "W2": 1.2, "W3": 1.19}, "mean_basin_volumes_Å3": {"W": 15.1, "Te": 29.6, "Se": 25.4}}, "ground_state": {"method": "r²SCAN+rVV10", "program": "our DFT code", "energy_above_hull_meV_per_atom": 50, "magnetic_order": "none"}, "run_times": {"this_property": ["Our DFT code, r²SCAN+rVV10 single point with Bader charges (9 atoms, 242 k-points): 38 s on 4 vCPUs (AMD EPYC)."]}}